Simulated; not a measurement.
{"series": "Pt through openings in monolayer InSe", "what_changes": "the opening", "about": "These values are gathered from the members' own records, and the series may have further members that aren't given here. A pair of members is compared in the methods that have both. The methods disagree on it if two put it in opposite orders, each by more than any stated margin, and it's otherwise too close to tell if one is within that margin. Signs are counted likewise. A percentage is null where the mean size is within the margin. Agreement between methods doesn't show that they're right.", "quantities": [{"quantity": "the barrier for one neutral atom to pass through, from where it lands on the upper face (0 where it falls into the opening; a low one can hide a deep trap, as it leaves out the energy to get away), in eV", "methods_and_checks": ["Plane-wave PAW DFT in our DFT code, on a neutral, free-standing sheet. r²SCAN+rVV10 (in TaS₂ and NbS₂, rev-vdW-DF2) relaxed the minima and paths, which the learned potential PET-MAD-S 1.6 proposed, and the other functionals are single points at its structures. The barriers are unchecked, as we found no measured one for a metal's passage through a known opening. Against related measurements, mostly on supported sheets or bulk crystals, r²SCAN+rVV10 missed two of our marks. Taking a top under the free atom's energy plus 0.3 eV as passable, it gave 4 of 5 reported outcomes (3 of them inferred with DFT's help), but not the only one that was blocked, Au at bilayer silica. For K on graphene it gave a binding 46% (0.46 eV) stronger, and a height just over 7% lower, than those on graphite, against marks of 25% and 7%. It met our marks on 6 bond lengths in graphene's holes (1.2% off on average; 4 are EXAFS fits of N-doped carbon powders) and on adatoms' sites and magnetism (5 of 6 right, but not Co's site). The search can miss a lower path or minimum. A second one, with other random starts and twice the effort, moved 5 of 58 random cases' barriers by over 0.1 eV: one down by 0.4 eV (53%), and four up by 8 to 14%. Another learned potential led DFT to a barrier over 0.1 eV lower in 2 of 27 (by 4 to 5%), and to such a deeper minimum in 1 of 28 (by 7% of its binding). Cells about twice as large moved 10 barriers by 0.05 eV on average (1.5% of their mean, but 45% of the smallest), and their binding energies by up to 7%, though the cases that depend most on the k-mesh weren't among them. In 4 cases VASP, on the same structures, differed by up to 0.02 eV in the barrier (at most 8%) and up to 0.13 eV in the binding energy (29% of that one)."], "members": [{"member": "no defect", "note": "A trap lies on the path, out of which the atom has to climb about 1.7 eV in r²SCAN+rVV10, more than the barrier from above.", "r²SCAN+rVV10": 0.69, "HSE06+rVV10": 0.64, "rev-vdW-DF2": 0.65, "RPBE": 0.77}, {"member": "one Se vacancy in the upper face", "note": "A trap lies on the path, out of which the atom has to climb about 3.3 eV in r²SCAN+rVV10, more than the barrier from above. On the way from below the atom meets a trap, out of which it has to climb about 1.0 eV in r²SCAN+rVV10, more than the barrier from that side.", "r²SCAN+rVV10": 2.23, "HSE06+rVV10": 2.06, "rev-vdW-DF2": 1.94, "RPBE": 2.07}], "agreement": {"margin": 0.1, "all methods": {"on_each_member's_sign": {"agree": 2, "disagree": 0}, "on_each_pair's_order": {"agree": 1, "disagree": 0}}, "HSE06+rVV10 against r²SCAN+rVV10": {"on_each_member's_sign": {"agree": 2, "disagree": 0}, "on_each_pair's_order": {"agree": 1, "disagree": 0}, "mean_difference": -0.11, "mean_absolute_difference_as_percent_of_the_mean_size": 7.5, "mean_absolute_difference_in_changes_between_members_as_percent_of_their_mean_size": 7.8}, "rev-vdW-DF2 against r²SCAN+rVV10": {"on_each_member's_sign": {"agree": 2, "disagree": 0}, "on_each_pair's_order": {"agree": 1, "disagree": 0}, "mean_difference": -0.165, "mean_absolute_difference_as_percent_of_the_mean_size": 11.3, "mean_absolute_difference_in_changes_between_members_as_percent_of_their_mean_size": 16.2}, "RPBE against r²SCAN+rVV10": {"on_each_member's_sign": {"agree": 2, "disagree": 0}, "on_each_pair's_order": {"agree": 1, "disagree": 0}, "mean_difference": -0.04, "mean_absolute_difference_as_percent_of_the_mean_size": 8.2, "mean_absolute_difference_in_changes_between_members_as_percent_of_their_mean_size": 15.6}}}, {"quantity": "the atom's binding energy in the deepest minimum that was found at the opening with the sheet's atoms in their places, from the free atom (positive where it binds), in eV", "methods_and_checks": ["Plane-wave PAW DFT in our DFT code, on a neutral, free-standing sheet. r²SCAN+rVV10 (in TaS₂ and NbS₂, rev-vdW-DF2) relaxed the minima and paths, which the learned potential PET-MAD-S 1.6 proposed, and the other functionals are single points at its structures. The barriers are unchecked, as we found no measured one for a metal's passage through a known opening. Against related measurements, mostly on supported sheets or bulk crystals, r²SCAN+rVV10 missed two of our marks. Taking a top under the free atom's energy plus 0.3 eV as passable, it gave 4 of 5 reported outcomes (3 of them inferred with DFT's help), but not the only one that was blocked, Au at bilayer silica. For K on graphene it gave a binding 46% (0.46 eV) stronger, and a height just over 7% lower, than those on graphite, against marks of 25% and 7%. It met our marks on 6 bond lengths in graphene's holes (1.2% off on average; 4 are EXAFS fits of N-doped carbon powders) and on adatoms' sites and magnetism (5 of 6 right, but not Co's site). The search can miss a lower path or minimum. A second one, with other random starts and twice the effort, moved 5 of 58 random cases' barriers by over 0.1 eV: one down by 0.4 eV (53%), and four up by 8 to 14%. Another learned potential led DFT to a barrier over 0.1 eV lower in 2 of 27 (by 4 to 5%), and to such a deeper minimum in 1 of 28 (by 7% of its binding). Cells about twice as large moved 10 barriers by 0.05 eV on average (1.5% of their mean, but 45% of the smallest), and their binding energies by up to 7%, though the cases that depend most on the k-mesh weren't among them. In 4 cases VASP, on the same structures, differed by up to 0.02 eV in the barrier (at most 8%) and up to 0.13 eV in the binding energy (29% of that one)."], "members": [{"member": "no defect", "r²SCAN+rVV10": 5.64, "HSE06+rVV10": 5.38, "rev-vdW-DF2": 5.42, "RPBE": 4.53}, {"member": "one Se vacancy in the upper face", "r²SCAN+rVV10": 7.19, "HSE06+rVV10": 7.0, "rev-vdW-DF2": 6.73, "RPBE": 5.86}], "agreement": {"margin": 0.1, "all methods": {"on_each_member's_sign": {"agree": 2, "disagree": 0}, "on_each_pair's_order": {"agree": 1, "disagree": 0}}, "HSE06+rVV10 against r²SCAN+rVV10": {"on_each_member's_sign": {"agree": 2, "disagree": 0}, "on_each_pair's_order": {"agree": 1, "disagree": 0}, "mean_difference": -0.225, "mean_absolute_difference_as_percent_of_the_mean_size": 3.5, "mean_absolute_difference_in_changes_between_members_as_percent_of_their_mean_size": 4.5}, "rev-vdW-DF2 against r²SCAN+rVV10": {"on_each_member's_sign": {"agree": 2, "disagree": 0}, "on_each_pair's_order": {"agree": 1, "disagree": 0}, "mean_difference": -0.34, "mean_absolute_difference_as_percent_of_the_mean_size": 5.3, "mean_absolute_difference_in_changes_between_members_as_percent_of_their_mean_size": 15.5}, "RPBE against r²SCAN+rVV10": {"on_each_member's_sign": {"agree": 2, "disagree": 0}, "on_each_pair's_order": {"agree": 1, "disagree": 0}, "mean_difference": -1.22, "mean_absolute_difference_as_percent_of_the_mean_size": 19.0, "mean_absolute_difference_in_changes_between_members_as_percent_of_their_mean_size": 14.2}}}]}